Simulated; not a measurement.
{"formula": "Bi6ZnO4(AsO4)4", "space_group": "P1", "property": "relaxed structure and formation energy", "method": {"name": "r²SCAN", "program": "dft", "known_error": "On oxides and halides in our tests, it missed measured formation enthalpies by 0.07 eV per atom and volumes by 1% on average. Its competing phases and elements may have used any of our builds. Put on one zero, their energies agreed within 0.13 meV per atom in nine of ten, but about one magnetic run in fifty ended in another state."}, "notes": ["A learned potential took the relaxation's first steps, and DFT finished it. No distortion of lower symmetry was looked for, except any that an order of spins or orbitals brings, so the crystal may be unstable against one.", "The values with spin–orbit coupling rest on a further run, with no atom moved. All the others leave it out. In our tests on four compounds of Pb, formation energies lay 0.12 eV per atom below measured enthalpies on average without the coupling, and 0.03 below with it.", "The hull is built from a list of measured and predicted phases of these elements, in the same method. Most of those were relaxed by a learned potential and then loosely by DFT, which in a few left the potential's cell as it was.", "Without spin–orbit coupling, which lowers free atoms of Tl, Pb, Bi and Po, the cohesive energy is too high.", "A label such as Bi1 counts that element's sites, in the structure's order.", "Our list of phases has no other structure of this formula, so none was compared.", "With spin–orbit coupling a gap in r²SCAN is usually too narrow, so it needn't be nearer the real one than the gap without."], "caution": "Some of these results are doubtful; see the notes after them.", "values": {"formation_energy_eV_per_atom": -1.431, "energy_above_hull_meV_per_atom": 0, "cohesive_energy_eV_per_atom": 4.12, "band_gap_eV": 3.85, "gap_is_direct": false, "least_direct_gap_eV": 3.91, "density_g_per_cm3": 7.27, "volume_Å3_per_atom": 14.28, "magnetic_order": "none", "formation_energy_with_spin_orbit_eV_per_atom": -1.335, "band_gap_with_spin_orbit_eV": 3.38, "least_direct_gap_with_spin_orbit_eV": 3.44, "dimensions_of_bonding": 3, "is_polar": true, "nearest_neighbours_Å": {"As–O": 1.68, "Zn–O": 2.0, "Bi–O": 2.09}, "neighbours": {"Bi1": "8 O at 2.21 to 2.89 Å [1 more O at 3.20 Å]", "Bi2 and Bi3": "6 O (5 at 2.10 to 2.48 and 1 at 2.77 to 2.92 Å) [more O from 3.17 Å]", "Bi4": "5 O at 2.09 to 2.55 Å", "Bi5": "7 O (5 at 2.17 to 2.47 and 2 at 2.79 to 2.92 Å) [2 more O at 3.23 to 3.31 Å]", "Bi6": "8 O at 2.21 to 2.69 Å", "Zn": "6 O (5 at 2.00 to 2.33 and 1 at 2.69 Å) [2 more O at 3.20 to 3.22 Å]", "As1, As2, As3 and As4": "4 O at 1.68 to 1.71 Å [AsO₄ tetrahedron, angles 103 to 114°]", "O1 and O9": "1 As at 1.68 to 1.70 Å and 1 Bi at 2.32 Å (As–O–Bi 121 to 137°)", "O2, O8, O11, O12, O18 and O19": "1 As at 1.68 to 1.70 Å and 2 Bi (1 at 2.25 to 2.40 and 1 at 2.69 to 2.92 Å)", "O3": "3 Bi (1 at 2.10 and 2 at 2.21 Å)", "O4, O5 and O16": "1 As at 1.69 to 1.70 Å and 2 Bi at 2.41 to 2.67 Å", "O6": "1 As at 1.70 Å, 1 Zn at 2.33 Å and 1 Bi at 2.40 Å", "O7, O10 and O14": "1 As at 1.69 to 1.71 Å, 1 Zn at 2.00 to 2.04 Å (As–O–Zn 118 to 136°) and 1 Bi at 2.54 to 2.61 Å", "O13": "1 As at 1.70 Å, 2 Bi at 2.47 and 2.71 Å and 1 Zn at 2.69 Å", "O15": "3 Bi (1 at 2.09, 1 at 2.28 and 1 at 2.37 Å) and 1 Zn at 2.23 Å", "O17": "4 Bi (3 at 2.17 to 2.26 and 1 at 2.89 Å)", "O20": "4 Bi (3 at 2.17 to 2.29 and 1 at 2.69 Å)"}, "shortest_distances_of_other_pairs_Å": {"Bi–Zn": 3.41, "Bi–Bi": 3.51}, "lowest_mixture_of_other_formulas": [{"formula": "BiAsO4", "space_group": "I4_1/a", "share_of_atoms": 0.739, "formation_energy_eV_per_atom": -1.43, "structure_is_from": "the Materials Project"}, {"formula": "Bi24O33(AsO4)2", "space_group": "P222", "share_of_atoms": 0.197, "formation_energy_eV_per_atom": -1.328, "structure_is_by_analogy": true}, {"formula": "ZnO", "space_group": "P6_3mc", "share_of_atoms": 0.065, "formation_energy_eV_per_atom": -1.636, "structure_is_from": "the Materials Project"}], "energy_above_that_mixture_meV_per_atom": -7}, "structure": {"cell": {"a": 7.033, "b": 7.654, "c": 9.458, "alpha": 105.22, "beta": 95.47, "gamma": 112.55}, "sites": [["Bi", "1a", 0, 0, 0], ["Bi", "1a", 0.0526, 0.6395, 0.5483], ["Bi", "1a", 0.2096, 0.0744, 0.398], ["Bi", "1a", 0.6036, 0.4841, 0.7426], ["Bi", "1a", 0.7486, 0.9145, 0.5849], ["Bi", "1a", 0.8397, 0.5704, 0.1494], ["Zn", "1a", 0.4851, 0.773, 0.0287], ["As", "1a", 0.0661, 0.388, 0.8334], ["As", "1a", 0.3436, 0.5266, 0.2883], ["As", "1a", 0.4529, 0.0377, 0.8358], ["As", "1a", 0.7295, 0.1553, 0.3218], ["O", "1a", 0.0303, 0.4311, 0.0099], ["O", "1a", 0.0645, 0.1613, 0.7637], ["O", "1a", 0.0643, 0.8802, 0.178], ["O", "1a", 0.1521, 0.6085, 0.3086], ["O", "1a", 0.2429, 0.2725, 0.2249], ["O", "1a", 0.2991, 0.9369, 0.9483], ["O", "1a", 0.307, 0.5623, 0.8344], ["O", "1a", 0.3254, 0.9602, 0.6536], ["O", "1a", 0.4754, 0.5977, 0.4685], ["O", "1a", 0.5006, 0.6262, 0.1783], ["O", "1a", 0.5146, 0.0113, 0.3692], ["O", "1a", 0.5555, 0.2901, 0.9034], ["O", "1a", 0.6402, 0.9492, 0.828], ["O", "1a", 0.7209, 0.0442, 0.1381], ["O", "1a", 0.7404, 0.6885, 0.9597], ["O", "1a", 0.7473, 0.3899, 0.3567], ["O", "1a", 0.8511, 0.7379, 0.6917], ["O", "1a", 0.874, 0.3988, 0.7169], ["O", "1a", 0.947, 0.1773, 0.4329], ["O", "1a", 0.9511, 0.8129, 0.4363]], "relaxed_in": "r²SCAN", "before_relaxation": {"source": "a guess, made by putting other elements into another crystal's structure, and relaxing or resizing it with learned potentials", "space_group": "P1", "cell": {"a": 7.051, "b": 7.7, "c": 9.504, "alpha": 105.42, "beta": 95.11, "gamma": 112.77}, "sites": [["Bi", "1a", 0, 0, 0], ["Bi", "1a", 0.0518, 0.6405, 0.546], ["Bi", "1a", 0.2036, 0.0771, 0.3978], ["Bi", "1a", 0.6061, 0.4782, 0.7429], ["Bi", "1a", 0.7442, 0.9104, 0.5852], ["Bi", "1a", 0.8441, 0.5707, 0.1502], ["Zn", "1a", 0.4958, 0.7651, 0.0275], ["As", "1a", 0.0689, 0.3865, 0.8347], ["As", "1a", 0.3423, 0.526, 0.2872], ["As", "1a", 0.4486, 0.0333, 0.834], ["As", "1a", 0.7232, 0.1524, 0.3196], ["O", "1a", 0.0337, 0.428, 0.0109], ["O", "1a", 0.0589, 0.1576, 0.7614], ["O", "1a", 0.0607, 0.8834, 0.1787], ["O", "1a", 0.1556, 0.6136, 0.3074], ["O", "1a", 0.2358, 0.2726, 0.2242], ["O", "1a", 0.2883, 0.9334, 0.9423], ["O", "1a", 0.3145, 0.5557, 0.8388], ["O", "1a", 0.3251, 0.9597, 0.6518], ["O", "1a", 0.4708, 0.594, 0.4669], ["O", "1a", 0.5062, 0.6255, 0.1811], ["O", "1a", 0.5067, 0.016, 0.3688], ["O", "1a", 0.5591, 0.2858, 0.902], ["O", "1a", 0.6315, 0.94, 0.8263], ["O", "1a", 0.7145, 0.0396, 0.1367], ["O", "1a", 0.7438, 0.6844, 0.9585], ["O", "1a", 0.7504, 0.3894, 0.3518], ["O", "1a", 0.8463, 0.7335, 0.688], ["O", "1a", 0.8851, 0.4081, 0.7205], ["O", "1a", 0.9365, 0.1708, 0.4317], ["O", "1a", 0.9487, 0.8109, 0.435]]}}, "notes_on_the_results": {"notes": ["Through its 5 to 8 O, each Bi shares faces with 0 to 1 Bi and 0 to 1 Zn, edges with 2 to 4 Bi, 0 to 1 Zn and 0 to 1 As, and corners with 1 to 3 Bi, 0 to 1 Zn and 3 to 5 As. Through its 6 O, Zn shares a face with 1 Bi, edges with 2 Bi and 1 As, and corners with 2 Bi and 3 As. Through their 4 O, As1 and As2 each share corners with 6 Bi and 1 Zn. Through its 4 O, As3 shares an edge with 1 Zn, and corners with 7 Bi. Through its 4 O, As4 shares an edge with 1 Bi, and corners with 5 Bi and 1 Zn.", "The formation energy is relative to rhombohedral Bi, hcp Zn, black As (not its usual form) and O₂ molecules.", "The relaxed crystal is itself among the listed phases, one built by analogy with a form of PbBi₆As₄O₂₀.", "No moments survive from a start with parallel spins.", "The band gap is indirect, from Γ to a point near k = (0.44, 0.16, −0.08). The least direct gap lies at a point near k = (0.42, 0.14, −0.14). Here k is in the reciprocal axes of the conventional cell.", "Its band edges weren't searched for again with spin–orbit coupling, so its gap with that may be too wide.", "Without spin–orbit coupling, a wide gap in r²SCAN of an oxide of Bi is typically within about 10% of the measured edge of absorption."]}, "run_times": {"relaxation_and_ground_state": ["The learned potential PET-MAD, first guess at the structure, which DFT may not use (31 atoms): 20 s on 4 vCPUs (AMD EPYC).", "r²SCAN single point, 2 runs (31 atoms): 22 s (24 k-points, spin-polarised) and 38 s (100 k-points) on 16 vCPUs (AMD EPYC).", "r²SCAN single point (31 atoms, 18 k-points): 27 s on 4 vCPUs (AMD EPYC).", "r²SCAN relaxation (31 atoms, 24 k-points, 8 steps): 31 s on 16 vCPUs (AMD EPYC).", "r²SCAN single point with band energies, 3 runs (31 atoms, 24 k-points): from 32 s (bands at 30 k-points) to 43 s (bands at 107 k-points) on 16 vCPUs (AMD EPYC), summing to 1.9 min.", "r²SCAN+SOC single point with band energies (31 atoms, 18 k-points, bands at 15 k-points): 56 s on 16 vCPUs (AMD EPYC).", "Together these used 72 vCPU-minutes."]}}